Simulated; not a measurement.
{"formula": "TiMn2Pt9", "space_group": "P4/mmm", "property": "relaxed structure and formation energy", "method": {"name": "r²SCAN", "program": "our DFT code", "known_error": "On magnetic metals in our tests, it missed measured formation enthalpies by 0.08 eV per atom and volumes by 2% on average. Its competing phases and elements may have used any of our builds. Put on one zero, their energies agreed within 0.13 meV per atom in nine of ten, but about one magnetic run in fifty ended in another state."}, "notes": ["A learned potential took the relaxation's first steps, and DFT finished it. No distortion of lower symmetry was looked for, except any that an order of spins or orbitals brings, so the crystal may be unstable against one.", "The values with spin–orbit coupling rest on a further run, with no atom moved and the spins started along c. All the others leave it out. In our tests on six compounds, our DFT code and VASP differed by 0.01 eV per atom on average in the coupling's effect on the formation energy.", "The hull is built from a list of measured and predicted phases of these elements, in the same method. Most of those were relaxed by a learned potential and then loosely by DFT, which in a few left the potential's cell as it was.", "In our tests the cohesive energies of 22 transition metals missed by 0.4 eV per atom on average, and a compound carries its elements' errors in proportion.", "The states at the Fermi level are averaged over about 0.1 eV.", "A label such as Pt1 counts that element's sites, in the structure's order.", "The formation energy is relative to ω-Ti (lower in r²SCAN than its usual form), antiferromagnetic δ-Mn (lower in r²SCAN than its usual form) and fcc Pt.", "Our list of phases has no other structure of this formula, so none was compared.", "r²SCAN can give a metal moments that are too large, or that the real one lacks, and can choose the wrong order."], "structure": {"cell": {"a": 3.915, "c": 11.737}, "sites": [["Ti", "1a", 0, 0, 0], ["Mn", "2g", 0, 0, 0.3358], ["Pt", "1c", 0.5, 0.5, 0], ["Pt", "2e", 0, 0.5, 0.5], ["Pt", "2h", 0.5, 0.5, 0.3321], ["Pt", "4i", 0, 0.5, 0.164]], "relaxed_in": "r²SCAN", "before_relaxation": {"source": "a calculated one from the Alexandria database", "space_group": "P4/mmm", "cell": {"a": 3.938, "c": 11.806}, "sites": [["Ti", "1a", 0, 0, 0], ["Mn", "2g", 0, 0, 0.3356], ["Pt", "1c", 0.5, 0.5, 0], ["Pt", "2e", 0, 0.5, 0.5], ["Pt", "2h", 0.5, 0.5, 0.3323], ["Pt", "4i", 0, 0.5, 0.1646]]}}, "values": {"formation_energy_eV_per_atom": -0.664, "energy_above_hull_meV_per_atom": 5, "cohesive_energy_eV_per_atom": 5.85, "band_gap_eV": 0.0, "states_at_fermi_level_per_eV_per_atom": 0.8, "unenhanced_sommerfeld_coefficient_mJ_per_K2_per_mol_of_atoms": 1.88, "density_g_per_cm3": 17.66, "volume_Å3_per_atom": 14.99, "magnetic_order": "ferromagnetic", "kind_of_order_is_decided_in_this_method": true, "net_moment_μB_per_formula_unit": 9.39, "formation_energy_with_spin_orbit_eV_per_atom": -0.643, "band_gap_with_spin_orbit_eV": 0.0, "states_at_fermi_level_with_spin_orbit_per_eV_per_atom": 0.79, "dimensions_of_bonding": 3, "is_polar": false, "nearest_neighbours_Å": {"Mn–Pt": 2.75, "Pt–Pt": 2.75, "Ti–Pt": 2.75}, "neighbours": {"Ti": "12 Pt (8 at 2.75 and 4 at 2.77 Å) [cuboctahedron]", "Mn": "12 Pt (4 at 2.75, 4 at 2.77 and 4 at 2.81 Å) [cuboctahedron]", "Pt1": "8 Pt at 2.75 Å and 4 Ti at 2.77 Å [cuboctahedron]", "Pt2": "4 Mn at 2.75 Å and 8 Pt (4 at 2.77 and 4 at 2.78 Å) [cuboctahedron]", "Pt3": "4 Mn at 2.77 Å and 8 Pt at 2.78 Å [cuboctahedron]", "Pt4": "2 Ti at 2.75 Å, 8 Pt (2 at 2.75, 4 at 2.77 and 2 at 2.78 Å) and 2 Mn at 2.81 Å [cuboctahedron]"}, "shortest_distances_of_other_pairs_Å": {"Mn–Mn": 3.85, "Ti–Ti": 3.91, "Ti–Mn": 3.94}, "lowest_mixture_of_other_formulas": [{"formula": "TiMn4Pt15", "space_group": "P4/mmm", "share_of_atoms": 0.556, "formation_energy_eV_per_atom": -0.606, "structure_is_by_analogy": true}, {"formula": "TiMnPt6", "space_group": "P4/mmm", "share_of_atoms": 0.444, "formation_energy_eV_per_atom": -0.748, "structure_is_from": "Alexandria"}], "energy_above_that_mixture_meV_per_atom": 5}, "notes_on_the_results": {"notes": ["The relaxed crystal is itself among the listed phases, one from Alexandria."]}, "run_times": {"relaxation_and_ground_state": ["The learned potential PET-OMat, first guess at the structure, which DFT may not use (12 atoms): 9 s on 4 vCPUs (AMD EPYC).", "Our DFT code, r²SCAN single point, 6 runs (12 atoms, spin-polarised): from 12 s (50 k-points) to 28 s (256 k-points, light settings) on 4 vCPUs (AMD EPYC), summing to 2.2 min.", "Our DFT code, r²SCAN single point, 14 runs (spin-polarised): from 12 s (24 atoms, 100 k-points, light settings) to 61 s (48 atoms, 64 k-points, light settings) on 16 vCPUs (AMD EPYC), summing to 5.1 min.", "Our DFT code, r²SCAN relaxation, 4 runs (spin-polarised): from 16 s (12 atoms, 196 k-points, 5 steps) to 62 s (24 atoms, 324 k-points, 4 steps) on 16 vCPUs (AMD EPYC), summing to 2.1 min.", "Our DFT code, r²SCAN single point with band energies (12 atoms, 648 k-points, bands at 126 k-points, spin-polarised): 29 s on 16 vCPUs (AMD EPYC).", "Our DFT code, r²SCAN single point with density of states (12 atoms, 128 k-points, 1,024-point k-mesh for the density of states, spin-polarised): 16 s on 16 vCPUs (AMD EPYC).", "Our DFT code, r²SCAN+SOC single point with density of states (12 atoms, 128 k-points, 1,024-point k-mesh for the density of states): 48 s on 16 vCPUs (AMD EPYC).", "Together these used 2.5 vCPU-hours."]}}